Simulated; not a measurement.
{"formula": "Fe5Ga2Al", "space_group": "I4/mmm", "property": "phonon-limited electrical resistivity", "method": {"name": "An attempt at harmonic phonons and their coupling to each spin's electrons by linear response in PBEsol, without spin–orbit coupling, and then at the Boltzmann equation with the spins held as they came out, whose result our own script scales to the converged plasma energies", "program": "dft"}, "notes": ["Ga and Al are ordered here on sites with like surroundings, over which a real sample may mix them at random. The resistivity is the ordered model's. Scattering by disorder is left out, and can far outweigh the phonons', so the disordered alloy's may be many times higher.", "Magnons and disorder of the spins are left out. They add to the resistivity and mix the two spins' currents, the more so the nearer the ordering temperature is, which isn't calculated here.", "These numbers are for spins that are held in order, which can itself make directions differ. If the real crystal orders only below 300 K, or not at all, then at 300 K its current isn't polarised, and any disordered moments may scatter more than the phonons do.", "It's in PBEsol since we don't run r²SCAN's linear response on magnets.", "The remaining notes are on the crystal's structure and ground state.", "r²SCAN puts the magnetic metals Cr, Fe and Co too low in energy beside many of their compounds, so one that has been made can seem unstable, most of all where that element is among its competing phases.", "r²SCAN can give a metal moments that are too large, or that the real one lacks, and can choose the wrong order."], "caution": "Some of these results are doubtful; see the notes after them.", "structure": {"cell": {"a": 4.345, "c": 10.667}, "sites": [["Fe", "2a", 0, 0, 0], ["Fe", "8g", 0, 0.5, 0.1236], ["Ga", "4e", 0, 0, 0.2447], ["Al", "2b", 0, 0, 0.5]], "relaxed_in": "r²SCAN", "starting_structure": "a calculated one from the Alexandria database"}, "values": {"resistivity_300K_microohm_cm": null}, "ground_state": {"method": "r²SCAN", "program": "dft", "energy_above_hull_meV_per_atom": 91, "magnetic_order": "ferromagnetic"}, "notes_on_the_results": {"notes": ["No value is given. PBEsol loses or turns 79% of its moments, so the response would be of another state than the ground state's. Either state may be the real one.", "The run's numbers follow all the same. They may be far off.", "The DFT code relaxed the crystal again in PBEsol, starting from the ground state's magnetic order, where its volume is 11.2% smaller and its cell's proportions change by 15%. The moments within its atoms' spheres are 80% below the ground state's, and its net moment is 2.54 μB per formula unit, against the ground state's 12.20. Linear response gave its harmonic phonons and their coupling to each spin's electrons, on a mesh that stands for a supercell 11 Å wide.", "With the spins held as they came out, the Boltzmann equation gives a perfect crystal 56.8 μΩ cm from phonons at 300 K, as the inverse of its mean conductivity. It is 45.5 in the plane of a and b, and 113 along c. The mean free path, weighted by the current, is 4.90 nm.", "Carriers, in PBEsol: those of the majority spin have a plasma energy of 1.91 eV and 0.23 states per eV per atom, with λ = 0.51 and λ_tr = 0.37. Those of the minority have a plasma energy of 2.25 eV and 0.65 states per eV per atom, with λ = 1.52 and λ_tr = 0.98. λ_tr counts each collision by how much it turns the current.", "By Ziman's formula, each spin's conductivity goes as its plasma energy squared over λ_tr. If only phonons scatter, and no collision flips a spin, the current's spin polarisation is then +32% in the mean over directions, and runs from +27% to +50% with the direction.", "By Drude's formula, the resistivity is scaled from the plasma energies on the Fermi surface's mesh to the converged ones. On half as many points along each axis of that mesh, it differs by up to 1%. For a spin that carries much of the current, the density of states on the mesh for the Fermi surface is 15% above the converged one, so λ is probably about as much too high. There were 2 runs, in which the phonons' mesh, the k-points and the Fermi surface's mesh stood for supercells of the following widths. At 11, 34 and 90 Å, the Fermi surface wasn't well resolved. The run at 11, 34 and 135 Å gave this result. The phonons' own mesh wasn't refined. At q = (0.5, 0, 0.5) in the reciprocal axes of the cell that is given, where a distortion would double the primitive cell, the phonons are merely interpolated, so an instability there could be missed."], "on_the_method": {"known_error": "It leaves out magnons and disorder of the spins, and in our tests it gave 0.24 to 0.79 times the measured resistivities of seven magnets that are ordered at 300 K, and Fe's current a polarisation of 21%, against 77% measured in a film (arXiv:2412.20531). Those runs had passed the checks that this one failed."}}, "run_times": {"this_property": ["PBEsol single point, 2 runs (8 atoms, spin-polarised): 10 s (128 k-points) and 25 s (972 k-points) on 4 vCPUs (Intel Xeon).", "PBEsol relaxation, 2 runs (8 atoms, 400 k-points, spin-polarised): 16 s (2 steps) and 48 s (10 steps) on 4 vCPUs (Intel Xeon).", "PBEsol DFPT electron–phonon coupling with its ground state and Boltzmann resistivity, 2 runs (8 atoms, 432 k-points, 16-point q-mesh, spin-polarised): 49 min (8,192-point fine k- and q-mesh) and 95 min (27,648-point fine k- and q-mesh) on 60 vCPUs (Intel Xeon).", "Together these used 144 vCPU-hours."]}}